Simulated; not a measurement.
{"formula": "BaMg5Si3", "space_group": "Cmcm", "property": "phonon spectrum", "method": {"name": "harmonic phonons by finite displacements in r²SCAN", "program": "The DFT code for the forces and phonopy 4.13 for the interpolation, with our own scripts for the force constants and sums", "known_error": "In our tests on crystals that r²SCAN makes metals without moments, the entropy at 298 K was typically 2% from the measured one and at worst 13% too low (13 crystals), the highest optical frequency at Γ, without any longitudinal shift, typically 4% and at worst 14% (14), and the zone's boundary wasn't tested."}, "notes": ["The force constants are from frozen waves at 6 distinct wavevectors, on a superlattice that is at least 8 Å across.", "The electrons are smeared by 0.15 eV, which weakens any anomaly that comes from the Fermi surface.", "On a superlattice under 10 Å across the displacements may be off by 5% or more, since it has few of the long waves on which they rest.", "The sums over the modes are given whether or not the crystal survives to each temperature, and leave out anharmonicity, thermal expansion and the electrons' part.", "The k-points can move a metal's low modes far: in our tests a denser mesh raised one by half in one metal, and made a large imaginary one real in another.", "An instability that the Fermi surface causes between the calculated wavevectors could be missed, as could a weak one to a uniform strain.", "The Debye temperature is that of a Debye spectrum with the same mean frequency, and can lie far from the usual one, which rests on the sound waves.", "The dispersion's lines are in the reciprocal axes of the conventional cell, and run from Γ up to the wave that doubles the primitive cell. A point with * is interpolated, which is least sure for the lowest branches, and can make a real mode imaginary. On a superlattice under 10 Å across, a low mode with * can be off by half or more, as one was in our test of HfVGe.", "Wavevectors q are in the reciprocal axes of the conventional cell. After ≡ comes the shortest equivalent one."], "caution": "Some of these results are doubtful; see the notes after them.", "values": {"has_imaginary_modes": false, "highest_frequency_cm-1": 372, "optical_frequencies_at_gamma_cm-1": [51, 60, 60, 78, 78, 79, 95, 103, 112, 121, 124, 131, 134, 140, 156, 162, 170, 171, 178, 182, 186, 193, 200, 203, 205, 205, 214, 217, 225, 226, 238, 242, 250, 256, 256, 256, 260, 268, 279, 290, 291, 303, 317, 319, 320, 329, 336, 343, 345, 359, 372], "frequencies_at_zone_boundary_cm-1": {"q = (0, 0, 1/2)": [39, 39, 47, 47, 60, 60, 68, 68, 85, 85, 105, 105, 124, 124, 130, 130, 152, 152, 170, 170, 176, 176, 191, 191, 193, 193, 205, 205, 211, 211, 218, 218, 236, 236, 242, 242, 255, 255, 267, 267, 276, 276, 286, 286, 318, 318, 325, 325, 329, 329, 346, 346, 363, 363], "q = (1, 0, 1/2) ≡ (0, 1, 1/2)": [45, 45, 56, 56, 71, 71, 90, 90, 97, 97, 113, 113, 120, 120, 133, 133, 161, 161, 173, 173, 175, 175, 188, 188, 197, 197, 204, 204, 204, 204, 219, 219, 235, 235, 235, 235, 248, 248, 269, 269, 273, 273, 275, 275, 304, 304, 326, 326, 339, 339, 358, 358, 361, 361], "q = (1, 0, 0) ≡ (0, 1, 0)": [47, 52, 52, 53, 58, 64, 90, 98, 99, 101, 107, 109, 117, 123, 135, 140, 149, 157, 164, 168, 180, 185, 187, 188, 191, 203, 205, 205, 210, 212, 215, 221, 228, 230, 232, 248, 248, 254, 255, 256, 270, 273, 275, 291, 299, 302, 318, 330, 343, 344, 350, 353, 365, 366], "q = (1/2, 1/2, 0)": [50, 50, 50, 54, 68, 72, 81, 86, 116, 129, 136, 137, 139, 143, 145, 146, 157, 162, 167, 180, 182, 182, 184, 189, 198, 200, 203, 204, 215, 218, 223, 230, 234, 236, 240, 252, 254, 263, 265, 271, 279, 279, 281, 288, 289, 292, 304, 319, 321, 321, 346, 347, 350, 368], "q = (1/2, 1/2, 1/2)": [50, 50, 54, 54, 69, 69, 84, 84, 121, 121, 135, 135, 141, 141, 150, 150, 158, 158, 170, 170, 182, 182, 190, 190, 197, 197, 207, 207, 216, 216, 226, 226, 235, 235, 248, 248, 258, 258, 262, 262, 282, 282, 291, 291, 296, 296, 300, 300, 322, 322, 347, 347, 360, 360]}, "dispersion_cm-1": {"(ζ, 0, 0)": {"ζ = 0": [0, 0, 0, 51, 60, 60, 78, 78, 79, 95, 103, 112, 121, 124, 131, 134, 140, 156, 162, 170, 171, 178, 182, 186, 193, 200, 203, 205, 205, 214, 217, 225, 226, 238, 242, 250, 256, 256, 256, 260, 268, 279, 290, 291, 303, 317, 319, 320, 329, 336, 343, 345, 359, 372], "ζ = 1/2*": [49, 50, 51, 52, 68, 72, 82, 85, 124, 124, 130, 136, 140, 143, 147, 152, 159, 160, 161, 169, 182, 185, 193, 198, 198, 203, 204, 209, 212, 217, 219, 222, 234, 235, 238, 253, 254, 256, 270, 271, 279, 280, 282, 287, 288, 292, 297, 316, 331, 336, 338, 345, 349, 367], "ζ = 1": [47, 52, 52, 53, 58, 64, 90, 98, 99, 101, 107, 109, 117, 123, 135, 140, 149, 157, 164, 168, 180, 185, 187, 188, 191, 203, 205, 205, 210, 212, 215, 221, 228, 230, 232, 248, 248, 254, 255, 256, 270, 273, 275, 291, 299, 302, 318, 330, 343, 344, 350, 353, 365, 366]}, "(0, ζ, 0)": {"ζ = 0": [0, 0, 0, 51, 60, 60, 78, 78, 79, 95, 103, 112, 121, 124, 131, 134, 140, 156, 162, 170, 171, 178, 182, 186, 193, 200, 203, 205, 205, 214, 217, 225, 226, 238, 242, 250, 256, 256, 256, 260, 268, 279, 290, 291, 303, 317, 319, 320, 329, 336, 343, 345, 359, 372], "ζ = 1/2*": [32, 36, 45, 51, 59, 72, 82, 90, 94, 104, 104, 107, 122, 124, 128, 137, 149, 150, 152, 163, 181, 181, 182, 187, 196, 196, 201, 205, 208, 212, 216, 225, 227, 241, 244, 249, 250, 254, 255, 266, 268, 274, 277, 291, 306, 311, 319, 327, 330, 333, 342, 354, 363, 372], "ζ = 1": [47, 52, 52, 53, 58, 64, 90, 98, 99, 101, 107, 109, 117, 123, 135, 140, 149, 157, 164, 168, 180, 185, 187, 188, 191, 203, 205, 205, 210, 212, 215, 221, 228, 230, 232, 248, 248, 254, 255, 256, 270, 273, 275, 291, 299, 302, 318, 330, 343, 344, 350, 353, 365, 366]}, "(0, 0, ζ)": {"ζ = 0": [0, 0, 0, 51, 60, 60, 78, 78, 79, 95, 103, 112, 121, 124, 131, 134, 140, 156, 162, 170, 171, 178, 182, 186, 193, 200, 203, 205, 205, 214, 217, 225, 226, 238, 242, 250, 256, 256, 256, 260, 268, 279, 290, 291, 303, 317, 319, 320, 329, 336, 343, 345, 359, 372], "ζ = 1/4*": [21, 27, 35, 49, 57, 61, 74, 76, 80, 96, 99, 117, 117, 124, 125, 135, 145, 155, 170, 170, 171, 181, 182, 185, 197, 200, 201, 206, 208, 215, 216, 221, 231, 238, 240, 243, 256, 257, 263, 265, 267, 282, 287, 289, 308, 321, 321, 321, 328, 334, 345, 346, 359, 369], "ζ = 1/2": [39, 39, 47, 47, 60, 60, 68, 68, 85, 85, 105, 105, 124, 124, 130, 130, 152, 152, 170, 170, 176, 176, 191, 191, 193, 193, 205, 205, 211, 211, 218, 218, 236, 236, 242, 242, 255, 255, 267, 267, 276, 276, 286, 286, 318, 318, 325, 325, 329, 329, 346, 346, 363, 363]}}, "density_of_states": {"bin_width_cm-1": 20, "percent_of_modes": [0, 0, 6, 5, 5, 4, 6, 5, 7, 8, 9, 8, 8, 7, 5, 4, 5, 5, 2]}, "mean_frequency_cm-1": 204, "mean_frequency_by_element_cm-1": {"Ba": 67, "Mg": 219, "Si": 225}, "debye_temperature_of_the_mean_frequency_K": 391, "widest_gap_cm-1": 0, "zero_point_energy_meV_per_atom": 37.9, "vibrational_free_energy_meV_per_atom": {"50 K": 37, "100 K": 34, "200 K": 18, "298 K": -8, "600 K": -129, "1000 K": -349}, "vibrational_entropy_J_per_K_mol_atoms": {"50 K": 2.8, "100 K": 9.1, "200 K": 21.0, "298 K": 29.7, "600 K": 46.3, "1000 K": 58.9}, "isochoric_heat_capacity_J_per_K_mol_atoms": {"50 K": 5.4, "100 K": 13.2, "200 K": 20.5, "298 K": 22.7, "600 K": 24.4, "1000 K": 24.7}, "isochoric_specific_heat_at_298_K_J_per_g_K": 0.597, "mean_on_site_force_constant_N_per_m": {"Ba": 41, "Mg": 78, "Si": 92}, "rms_displacement_along_one_axis_at_298_K_Å": {"Ba": 0.124, "Mg": 0.114, "Si": 0.101}, "rms_displacement_along_one_axis_at_0_K_Å": {"Ba": 0.045, "Mg": 0.062, "Si": 0.056}, "rms_displacement_by_axis_at_298_K_Å": {"Ba": {"a": 0.11, "b": 0.148, "c": 0.111}, "Mg": {"a": 0.11, "b": 0.103, "c": 0.127}, "Si": {"a": 0.095, "b": 0.11, "c": 0.096}}}, "structure": {"cell": {"a": 4.404, "b": 14.418, "c": 13.126}, "sites": [["Ba", "4c", 0, 0.1613, 0.25], ["Mg", "4a", 0, 0, 0], ["Mg", "8f", 0, 0.1935, 0.563], ["Mg", "8f", 0, 0.4495, 0.1413], ["Si", "4c", 0, 0.9, 0.25], ["Si", "8f", 0, 0.3775, 0.549]], "relaxed_in": "r²SCAN", "starting_structure": "a calculated one from the Alexandria database"}, "ground_state": {"method": "r²SCAN", "program": "dft", "energy_above_hull_meV_per_atom": 37, "magnetic_order": "none"}, "notes_on_the_results": {"notes": ["The zone's boundary is listed only where a wave doubles the cell. The softest mode there has 69% of its kinetic energy on Ba, 20% on Mg and 11% on Si, and moves the atoms mostly along b. Ba moves furthest.", "The spectrum has no gap wider than 6 cm⁻¹.", "It's calculated as a metal, without LO–TO splitting, so if the real crystal has a gap, the top of each band of modes may be too low.", "The remaining notes are on the crystal's structure and ground state.", "The ground state's bands, in r²SCAN, touch or overlap only slightly, and that functional can close a real gap."]}, "run_times": {"this_property": ["r²SCAN single point (18 atoms, 96 k-points): 29 s on 4 vCPUs (AMD EPYC).", "r²SCAN single point, 79 runs: from 12 s (18 atoms, 96 k-points) to 67 s (36 atoms, 48 k-points) on 16 vCPUs, summing to 44 min.", "phonopy, phonon spectrum and thermal properties from given force constants (18 atoms): 2 s on 4 vCPUs (AMD EPYC).", "phonopy, phonon density of states from given force constants (18 atoms): 2 s on 4 vCPUs (AMD EPYC).", "phonopy, phonon dispersion from given force constants (18 atoms): 2 s on 4 vCPUs (AMD EPYC).", "Together these used 12 vCPU-hours."]}}